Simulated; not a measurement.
{"formula": "Y6Cu5Al", "space_group": "Cmmm", "property": "plasma frequency and Fermi velocity", "method": {"name": "r²SCAN", "program": "The DFT code and BoltzTraP2 26.3.1", "known_error": "In our tests on 28 metals, its plasma frequencies missed the measured ones by 13% in the median and were mostly too high, most of all in the magnets Fe and FeSn, at 1.7 and 2.6 times the measured."}, "notes": ["BoltzTraP2 interpolated the bands from 6942 irreducible k-points. The sums over the Fermi surface are at 300 K, without spin–orbit coupling. The plasma frequency is Drude's, unscreened. All electrons are taken to have one mean free path λ, which isn't calculated. Correlations that make electrons heavier are left out."], "structure": {"cell": {"a": 4.904, "b": 14.818, "c": 7.038}, "sites": [["Y", "4k", 0, 0, 0.2395], ["Y", "8n", 0, 0.3301, 0.2478], ["Cu", "2b", 0.5, 0, 0], ["Cu", "4i", 0, 0.1678, 0], ["Cu", "4j", 0, 0.154, 0.5], ["Al", "2c", 0.5, 0, 0.5]], "relaxed_in": "r²SCAN", "starting_structure": "a calculated one from the Alexandria database"}, "values": {"plasma_frequency_eV": 3.29, "rms_fermi_velocity_1e5_m_per_s": 4.01, "resistivity_times_mean_free_path_1e-16_ohm_m2": 19.1, "lowest_plasma_frequency_eV": 3.15, "highest_plasma_frequency_eV": 3.37, "resistivity_times_mean_free_path_along_best_axis_1e-16_ohm_m2": 18.4, "resistivity_times_mean_free_path_along_worst_axis_1e-16_ohm_m2": 20.6}, "ground_state": {"method": "r²SCAN", "program": "dft", "energy_above_hull_meV_per_atom": 34, "magnetic_order": "none"}, "notes_on_the_results": {"notes": ["The plasma frequency is 3.37 eV along c, 3.34 along a and 3.15 along b, with a root mean square of 3.29. On their own k-mesh, these sums have 0.55 states per eV and atom at the Fermi level.", "The resistivity times λ is 18.4 × 10⁻¹⁶ Ω m² along c, 18.5 along a and 20.6 along b, with a harmonic mean of 19.1."]}, "run_times": {"this_property": ["r²SCAN single point with band energies, 19 runs (12 atoms, 200 k-points): from 10 s (bands at 70 k-points) to 43 s (bands at 992 k-points) on 16 vCPUs (AMD EPYC), summing to 8.9 min.", "BoltzTraP2, band interpolation and Boltzmann transport, 5 runs (12 atoms): from 2 s (7 bands, 70 irreducible k-points) to 40 s (8 bands, 2,498 irreducible k-points) on 4 vCPUs (AMD EPYC), summing to 58 s.", "BoltzTraP2, band interpolation and Boltzmann transport (12 atoms, 8 bands, 6,942 irreducible k-points): 2.4 min on 32 vCPUs (Intel Xeon).", "Together these used 3.7 vCPU-hours."]}}